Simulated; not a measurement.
{"material": "amorphous Zn₇₅In₁₇Sn₈ oxide", "nominal_atomic_percent": {"In": 7.85, "O": 53.81, "Sn": 3.7, "Zn": 34.64}, "how_its_cells_were_made": "The learned potential PET-MAD-S 1.6 cooled 6 melts of about 101 atoms (starting temperature 2400 to 3000 K) at 54 to 200 K/ps, with its pressure corrected to DFT's, to 45% of their starting temperature, and then to 300 K in a few ps. VASP, in r²SCAN+rVV10 without spin, then relaxed each glass's atoms and volume at 0 K. Springs kept the hot anions from pairing. So fast a quench leaves more disorder than a real glass has, and the composition may really crystallise or unmix.", "cell": "Number 4 of 6. One cell's values scatter about the glass's.", "atoms_in_the_cell": {"In": 8, "O": 55, "Sn": 4, "Zn": 35}, "structure": {"method": "A learned potential's quench, last relaxed in r²SCAN+rVV10 by our DFT code.", "cubic_cell_side_angstrom": 10.802, "positions_angstrom": {"In": [[2.44, 5.89, 8.86], [8.07, 4.55, 1.49], [8.71, 9.12, 4.26], [0.99, 1.76, 8.57], [2.29, 9.63, 3.95], [2.05, 10.02, 10.69], [10.73, 1.4, 4.33], [8.24, 6.95, 6.39]], "O": [[3.95, 3.03, 1.87], [6.07, 4.31, 1.16], [0.41, 6.07, 2.11], [5.45, 4.43, 3.69], [5.74, 10.27, 9.3], [1.4, 1.35, 10.63], [10.46, 10.17, 4.82], [7.13, 7.79, 4.67], [7.25, 4.28, 9.18], [9.2, 8.43, 2.27], [7.05, 1.88, 7.44], [2.01, 0.98, 3.97], [1.12, 5.4, 6.9], [3.57, 6.65, 1.68], [10.02, 3.12, 8.35], [10.11, 0.44, 8.1], [8.34, 5.37, 3.33], [6.15, 8.23, 1.09], [9.67, 3.62, 0.5], [10.79, 9.43, 10.52], [1.79, 7.5, 4.31], [2.72, 9.76, 5.96], [7.41, 10.39, 3.08], [9.79, 7.28, 4.99], [1.49, 3.4, 1.67], [7.67, 4.92, 5.92], [6.66, 7.28, 8.0], [0.51, 8.36, 7.51], [4.56, 6.03, 9.76], [5.65, 9.9, 6.65], [2.63, 4.13, 4.42], [8.16, 1.19, 10.44], [8.31, 8.9, 9.64], [4.96, 6.59, 5.38], [5.61, 1.57, 4.28], [8.59, 6.23, 0.29], [1.57, 9.26, 2.02], [4.88, 4.41, 7.14], [5.95, 0.97, 1.36], [3.26, 7.16, 7.4], [4.72, 2.53, 9.9], [8.88, 1.93, 5.26], [4.01, 9.68, 0.77], [9.3, 6.48, 8.1], [1.11, 1.99, 6.46], [0.56, 6.08, 9.67], [4.08, 1.55, 6.97], [2.33, 3.68, 9.11], [2.67, 8.05, 9.9], [10.1, 0.81, 2.22], [7.78, 2.64, 2.67], [4.46, 9.4, 3.66], [2.44, 10.67, 8.67], [10.72, 3.58, 4.31], [8.43, 9.22, 6.67]], "Sn": [[5.55, 9.94, 2.11], [7.0, 9.3, 8.1], [4.34, 7.72, 0.16], [5.76, 2.68, 2.57]], "Zn": [[6.63, 5.89, 4.29], [3.93, 3.03, 8.16], [8.64, 2.98, 9.72], [4.28, 10.74, 8.12], [5.06, 6.37, 7.5], [0.12, 2.19, 1.1], [5.51, 4.31, 10.1], [8.97, 1.76, 7.21], [8.08, 8.08, 0.69], [2.85, 2.82, 0.13], [8.22, 1.0, 1.6], [10.43, 7.86, 9.21], [5.45, 8.64, 5.17], [10.51, 9.72, 1.69], [9.38, 10.57, 9.78], [10.64, 5.34, 0.42], [1.86, 7.33, 2.28], [3.16, 7.06, 5.45], [10.34, 9.85, 6.76], [4.33, 4.5, 5.29], [4.38, 5.05, 2.14], [6.12, 1.19, 10.14], [6.81, 3.81, 7.28], [7.52, 1.19, 4.23], [2.62, 2.54, 3.13], [9.71, 6.71, 3.13], [1.08, 4.61, 3.14], [2.61, 0.88, 5.95], [2.36, 8.91, 7.74], [1.26, 3.82, 5.86], [8.84, 3.94, 4.67], [10.47, 4.96, 8.17], [0.59, 7.08, 6.01], [5.79, 1.12, 6.18], [7.82, 6.15, 9.3]]}}, "density": {"method": "The volume that VASP's r²SCAN+rVV10 gave after the learned potential's quench.", "known_error": "It was 4% from the measured density (root mean square) in 45 oxide glasses and dense films.", "g_per_cm3": 6.01}, "thermal_conductivity": {"method": "Calculated by the harmonic theory of Allen and Feldman, in r²SCAN+rVV10 without spin, by our plane-wave PAW DFT code. That relaxed the cell's atoms again at its volume, to 0.003 eV/Å, and found its force constants by perturbation theory, at 500 eV and Γ. They were interpolated to 4×4×4 wavevectors, with the long-ranged forces of the Born charges. A mode's diffusivity sums its couplings to the others by the heat flux, and we gave that sum's delta function a Gaussian's standard deviation of 0.92 meV, which is four spacings of the lower half of the modes. The modes have Bose–Einstein statistics, and the structure is frozen at every temperature. Anharmonicity, the long free paths of sound waves, any electrons' heat and a film's interfaces are left out.", "known_error": "It usually reads low, and it failed its check on films. For about 55 bulk oxide glasses at room temperature, it gave a median 0.8 of the measured value, and 0.65 to 1.1 for eight in ten. About a quarter of those were measured as diffusivities, which we multiplied by our own heat capacities. For 19 oxide and nitride films the median was 0.8 too, but that range was 0.5 to 1.6, and it predicted the changes between one laboratory's films no better than assuming none. In–Zn and In–Ga–Zn oxides read 0.45 to 0.75, and no oxide of Hf or Zr could be checked. Other temperatures are nearly unchecked, and the cold values can be much lower still, as Si₃N₄'s was at 100 K.", "at_300_k_w_per_m_k": 0.771, "along_x_y_and_z_at_300_k_w_per_m_k": [0.796, 0.771, 0.745], "by_temperature_w_per_m_k": {"100 K": 0.458, "150 K": 0.587, "200 K": 0.673, "250 K": 0.731, "300 K": 0.771, "400 K": 0.818, "500 K": 0.843, "600 K": 0.858}}, "dielectric_response": {"method": "Perturbation theory in r²SCAN+rVV10 by our DFT code, on a shifted 2×2×2 mesh, with the ions' part from the harmonic modes at Γ. One soft mode can dominate that part in a cell.", "known_error": "These weren't themselves checked against measurements. In 356 oxide cells both constants were a median 2% above those of a method in VASP, whose static constant erred by about 25% against measured oxides. That one was 1.6 to 1.8 times too high for five of nine films with much La or Zr, and only 0.4 to 0.6 of the four highest measured constants, those of Nb₂O₅, SrTa₂O₆, LaLuO₃ and a bismuth borate.", "electronic_dielectric_constant": 4.5, "static_dielectric_constant": 14.0, "mean_born_charges_e": {"In": 3.26, "O": -2.09, "Sn": 3.76, "Zn": 2.11}}, "notes_on_the_results": {"remarks": ["2 of the 6 melts showed Bragg peaks at first, and ended amorphous only when cooled again, faster."]}, "run_times": ["r²SCAN+rVV10 relaxation, perturbation theory with a field and Allen–Feldman sums in our DFT code (102 atoms): 645 s on 16 vCPUs (AMD EPYC)."]}